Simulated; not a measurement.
{"formula": "Gd4Cu2O", "space_group": "I4/mmm", "property": "altermagnetism and spin splitting", "method": {"name": "r²SCAN", "program": "dft", "known_error": "Its classing of a given order agreed with a second analysis for all 137 antiferromagnets in our tests, so it is as sure as the calculated order and structure."}, "notes": ["These values belong to the calculated collinear order, which may well not be the real one, and another order would have others.", "The remaining notes are on the crystal's structure and ground state.", "r²SCAN can choose the wrong magnetic order in a metal."], "caution": "The crystal's structure or ground state is in some doubt; see the notes after the results.", "structure": {"cell": {"a": 4.727, "c": 13.9}, "sites": [["Gd", "4c", 0, 0.5, 0], ["Gd", "4e", 0, 0, 0.1871], ["Cu", "4e", 0, 0, 0.3803], ["O", "2a", 0, 0, 0]], "relaxed_in": "r²SCAN", "starting_structure": "a calculated one from the Alexandria database"}, "values": {"is_altermagnet": false, "largest_spin_moment_within_a_sphere_μB": 7.1, "best_other_order_less_best_altermagnet_meV_per_magnetic_atom": -26}, "ground_state": {"method": "r²SCAN", "program": "dft", "energy_above_hull_meV_per_atom": 87, "magnetic_order": "antiferromagnetic", "kind_of_order_is_decided_in_this_method": false}, "notes_on_the_results": {"notes": ["In the calculated order, spins are parallel out to 3.51 Å, and opposed in all of the Gd2–Gd2 pairs at 3.77 Å and in none of the Gd1–Gd1 pairs at 4.73 Å. An element's sites are numbered as they come in the structure. The real crystal's pattern can be another.", "It isn't an altermagnet, since a translation takes one spin's atoms to the other's, which makes the two spins' bands the same at every k-point. Of the orders that were searched, the best altermagnet lies 26 meV per Gd higher. That compares the best order of each sort on the structure and k-points of the search's rougher runs, and so leaves out what each gains by relaxing.", "The remaining notes are on the crystal's structure and ground state.", "The magnetic order is undecided, since the lowest states are too close to rank with confidence."]}}